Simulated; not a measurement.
{"formula": "NbW3(PO4)6", "space_group": "P1", "property": "a calculation that gave no result", "of": {"calculation": "small strains"}, "method": {"name": "small strains, for the crystal as relaxed in r²SCAN+U (U = 3 eV on W)", "program": "The DFT code for the ground state"}, "notes": ["The remaining notes are on the crystal's structure and ground state.", "The gap in r²SCAN+U may be too narrow, but a U on Mo or W can also open a gap in a crystal that is really a metal.", "The magnetic orders were compared without spin–orbit coupling, which is strong on W, and can change which is lowest.", "r²SCAN+U can choose the wrong magnetic order, or give one to a crystal that really has none.", "With a U, an order of the d orbitals can distort a crystal far more than it really does."], "caution": "The crystal's structure or ground state is in some doubt; see the notes after the results.", "structure": {"cell": {"a": 8.638, "b": 8.665, "c": 8.871, "alpha": 61.23, "beta": 61.58, "gamma": 60.24}, "sites": [["Nb", "1a", 0, 0, 0], ["W", "1a", 0.217, 0.2113, 0.3554], ["W", "1a", 0.4962, 0.5032, 0.5039], ["W", "1a", 0.7149, 0.7174, 0.8554], ["P", "1a", 0.1135, 0.8222, 0.6744], ["P", "1a", 0.3267, 0.6042, 0.1749], ["P", "1a", 0.3858, 0.1153, 0.6804], ["P", "1a", 0.6035, 0.8959, 0.1774], ["P", "1a", 0.8252, 0.3881, 0.6757], ["P", "1a", 0.889, 0.3273, 0.1797], ["O", "1a", 0.0755, 0.2609, 0.2162], ["O", "1a", 0.1034, 0.8549, 0.8363], ["O", "1a", 0.1636, 0.7939, 0.1456], ["O", "1a", 0.1813, 0.969, 0.4976], ["O", "1a", 0.2053, 0.1039, 0.8413], ["O", "1a", 0.2616, 0.4527, 0.2098], ["O", "1a", 0.2676, 0.6299, 0.6666], ["O", "1a", 0.3408, 0.1718, 0.5068], ["O", "1a", 0.3597, 0.5692, 0.3492], ["O", "1a", 0.4236, 0.2792, 0.6612], ["O", "1a", 0.4575, 0.0854, 0.2048], ["O", "1a", 0.5024, 0.6018, 0.0176], ["O", "1a", 0.5463, 0.9342, 0.694], ["O", "1a", 0.5679, 0.7326, 0.3509], ["O", "1a", 0.5964, 0.8851, 0.0176], ["O", "1a", 0.6373, 0.4357, 0.6504], ["O", "1a", 0.7262, 0.3501, 0.3527], ["O", "1a", 0.7955, 0.9, 0.1439], ["O", "1a", 0.8257, 0.5498, 0.694], ["O", "1a", 0.8459, 0.2092, 0.8409], ["O", "1a", 0.8813, 0.5017, 0.0197], ["O", "1a", 0.9024, 0.1618, 0.1447], ["O", "1a", 0.9288, 0.8327, 0.69], ["O", "1a", 0.9776, 0.3465, 0.5046]], "relaxed_in": "r²SCAN+U (U = 3 eV on W)", "starting_structure": "a calculated one from the Materials Project"}, "ground_state": {"method": "r²SCAN+U", "program": "dft", "energy_above_hull_meV_per_atom": 15, "magnetic_order": "ferromagnetic"}, "notes_on_the_results": {"notes": ["It was stopped before it finished.", "The remaining notes are on the crystal's structure and ground state.", "The crystal's relaxation began in space group R3 with 34 atoms in the primitive cell, and didn't keep that symmetry.", "Started from a learned potential's guess instead, DFT relaxes the crystal into another form, with space group P1 and 14.17 Å³ per atom, which is 15 meV per atom lower.", "The crystal lies 15 meV per atom above another structure of this formula, one from the Materials Project in space group P1 too but with its atoms arranged differently."]}, "run_times": {"this_calculation": ["r²SCAN+U relaxation in a fixed cell, 3 runs (68 atoms, 75 k-points, spin-polarised, 11 steps): 11 to 16 min each on 32 vCPUs (AMD EPYC), summing to 38 min.", "r²SCAN+U relaxation in a fixed cell, 20 runs (68 atoms, 75 k-points, spin-polarised): from 87 min (4 steps) to 7.1 h (19 steps) on 16 vCPUs (AMD EPYC), summing to 98 h.", "r²SCAN+U relaxation in a fixed cell, 3 runs (68 atoms, 75 k-points, spin-polarised): from 65 min (12 steps) to 1.7 h (14 steps) on 32 vCPUs, summing to 4.2 h.", "r²SCAN+U single point (68 atoms, 75 k-points, spin-polarised): 3.3 min on 16 vCPUs (AMD EPYC).", "Together these used 1728 vCPU-hours."]}}